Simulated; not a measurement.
{"formula": "AgGeSiP3", "space_group": "Cm", "property": "relaxed structure and formation energy", "method": {"name": "r²SCAN", "program": "dft", "known_error": "On compounds other than oxides and halides in our tests, it missed measured formation enthalpies by 0.06 eV per atom and volumes by 1.6% on average. Its competing phases and elements may have used one too. Put on one zero, their energies agreed within 0.13 meV per atom in nine of ten, but about one magnetic run in fifty ended in another state."}, "notes": ["A learned potential took the relaxation's first steps, and DFT finished it. No distortion of lower symmetry was looked for, except any that an order of spins or orbitals brings, so the crystal may be unstable against one.", "The hull is built from a list of measured and predicted phases of these elements, in the same method. Most of those were relaxed by a learned potential and then loosely by DFT, which in a few left the potential's cell as it was.", "In our tests the cohesive energies of 22 transition metals missed by 0.4 eV per atom on average, and a compound carries its elements' errors in proportion.", "A label such as P1 counts that element's sites, in the structure's order.", "Our list of phases has no other structure of this formula, so none was compared."], "caution": "Some of these results are doubtful; see the notes after them.", "structure": {"cell": {"a": 12.743, "b": 3.753, "c": 5.608, "beta": 115.89}, "sites": [["Ag", "2a", 0, 0, 0], ["Ge", "2a", 0.3336, 0, 0.3368], ["Si", "2a", 0.6635, 0, 0.665], ["P", "2a", 0.1735, 0, 0.9139], ["P", "2a", 0.5033, 0, 0.2928], ["P", "2a", 0.8218, 0, 0.5803]], "relaxed_in": "r²SCAN", "before_relaxation": {"source": "a calculated one from the Open Quantum Materials Database", "space_group": "Cm", "cell": {"a": 12.824, "b": 3.805, "c": 5.629, "beta": 115.83}, "sites": [["Ag", "2a", 0, 0, 0], ["Ge", "2a", 0.3327, 0, 0.3303], ["Si", "2a", 0.664, 0, 0.6604], ["P", "2a", 0.1721, 0, 0.9057], ["P", "2a", 0.5035, 0, 0.2866], ["P", "2a", 0.8224, 0, 0.5764]]}}, "values": {"formation_energy_eV_per_atom": -0.083, "energy_above_hull_meV_per_atom": 22, "cohesive_energy_eV_per_atom": 3.68, "band_gap_eV": 0.0, "states_at_fermi_level_per_eV_per_atom": 0.04, "unenhanced_sommerfeld_coefficient_mJ_per_K2_per_mol_of_atoms": 0.09, "density_g_per_cm3": 4.15, "volume_Å3_per_atom": 20.11, "magnetic_order": "none", "dimensions_of_bonding": 3, "is_polar": true, "nearest_neighbours_Å": {"Si–P": 2.19, "Ge–P": 2.28, "Ag–P": 2.46}, "neighbours": {"Ag": "4 P (2 at 2.46 and 2 at 2.48 Å) [AgP₄ tetrahedron, angles 98 to 112°]", "Ge": "4 P (1 at 2.28 and 3 at 2.36 Å) [GeP₄ tetrahedron, angles 105 to 111°]", "Si": "4 P (1 at 2.19, 1 at 2.27 and 2 at 2.31 Å) [SiP₄ tetrahedron]", "P1": "2 Si at 2.31 Å, 1 Ge at 2.36 Å and 1 Ag at 2.46 Å", "P2": "1 Si at 2.19 Å, 1 Ge at 2.28 Å and 2 Ag at 2.48 Å", "P3": "1 Si at 2.27 Å, 2 Ge at 2.36 Å and 1 Ag at 2.46 Å"}, "shortest_distances_of_other_pairs_Å": {"Ag–Ag": 3.75, "Ge–Ge": 3.75, "Si–Si": 3.75, "Ge–Si": 3.78, "Ag–Ge": 3.82, "Ag–Si": 3.85}, "lowest_mixture_of_other_formulas": [{"formula": "Ag3Ge5P6", "space_group": "I-43m", "share_of_atoms": 0.455, "formation_energy_eV_per_atom": -0.053, "structure_is_from": "the Materials Project"}, {"formula": "AgSi2P3", "space_group": "Imm2", "share_of_atoms": 0.342, "formation_energy_eV_per_atom": -0.157, "structure_is_from": "our own calculations"}, {"formula": "SiP2", "space_group": "Pbam", "share_of_atoms": 0.159, "formation_energy_eV_per_atom": -0.158, "structure_is_from": "the Materials Project"}, {"formula": "Ag3GeP7", "space_group": "P2_1/m", "share_of_atoms": 0.045, "formation_energy_eV_per_atom": -0.059, "structure_is_by_analogy": true}], "energy_above_that_mixture_meV_per_atom": 22}, "notes_on_the_results": {"notes": ["The states at the Fermi level are averaged over about 0.1 eV. Its bands overlap so little that this average may be what gives it most of them, so they and the Sommerfeld coefficient are only rough.", "Through its 4 P, Ag shares corners with 2 Ag (Ag–P–Ag 98°), 5 Ge and 5 Si. Through its 4 P, Ge shares corners with 5 Ag, 2 Ge (Ge–P–Ge 105°) and 5 Si. Through its 4 P, Si shares corners with 5 Ag, 5 Ge and 2 Si (Si–P–Si 109°).", "The formation energy is relative to fcc Ag, diamond Ge, diamond Si and black P (measured enthalpies usually start from red P or else from white P, which lies higher).", "No moments survive from a start with parallel spins.", "It has no gap, as the valence and conduction bands overlap, by at least 0.08 eV.", "Its bands, in r²SCAN, touch or overlap only slightly, and that functional can close a real gap."]}, "run_times": {"relaxation_and_ground_state": ["The learned potential PET-MAD, first guess at the structure, which DFT may not use (6 atoms): 13 s on 4 vCPUs (Intel Xeon).", "r²SCAN single point, 4 runs (6 atoms): from 11 s (72 k-points, spin-polarised) to 51 s (972 k-points) on 4 vCPUs (Intel Xeon), summing to 90 s.", "r²SCAN relaxation (6 atoms, 320 k-points, 6 steps): 24 s on 4 vCPUs (Intel Xeon 6975P-C).", "r²SCAN single point with band energies, 2 runs (6 atoms, 384 k-points): 14 s (bands at 483 k-points) and 22 s (bands at 1,743 k-points) on 16 vCPUs (AMD EPYC).", "r²SCAN single point with band energies, 2 runs (6 atoms, 384 k-points): 10 s (bands at 27 k-points) and 14 s (bands at 11 k-points) on 4 vCPUs.", "Together these used 20 vCPU-minutes."]}}